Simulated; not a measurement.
{"step": "SiH2Cl2* → SiHCl2* + H*", "covered_by": "Me-amd*, 3 in the cell, or 1.9 a nm²", "abbreviations": {"Me-amd": "N,N'-dimethylacetamidinate, C4H9N2"}, "face": "NiSi(111)", "about": "Part of a network of reactions for the thermal atomic layer deposition of NiSi on itself. The slab was cut from the crystal at rev-vdW-DF2's lattice (a = 5.156, b = 3.364, c = 5.600 Å), and is 8.2 Å thick, with its lowest 57% of atoms held and Ni and Si outermost. In rev-vdW-DF2 it had the lowest surface energy, by only 1 to 3%, of 39 endings of 9 low-index faces that aren't polar, each in its smallest cell, at chemical potentials midway between those of the film's equilibria with its two neighbouring solids. In rev-vdW-DF2's tests of this slab with Cl, CO and an adatom, a finer k-mesh than the energies' moved an energy of adsorption by up to 0.01 eV (0.8%), a wider cell (where the site was the same) by 0.009 eV (0.7%), and more held layers by 0.03 eV (2.3%), where the percentages are of those energies' mean size.", "method": "Plane-wave PAW DFT in our DFT code. rev-vdW-DF2 made the structures and vibrations, from starts that learned potentials proposed, and r²SCAN+rVV10, optB88-vdW and RPBE are single points on those structures. optB88-vdW is close kin to rev-vdW-DF2, so their agreement shows little. RPBE has no dispersion, so it binds large fragments too weakly, to the slab and to each other. A star marks what is adsorbed. Energies are electronic, with no zero-point energy unless they say so. PET-MAD ran with D3 dispersion. The slab is Ni56Si64, with its lowest 68 atoms held, in a cell of 1.54 nm² by 25 Å, with a dipole correction. Its k-mesh is 2×2 shifted for structures and 3×3 shifted for energies, which are extrapolated from a Gaussian smearing of 0.2 eV. Each energy had a search for lower electronic states. rev-vdW-DF2's also tested for a magnet, and the other methods have spin only where it found one. In a bond or a structure the slab's atoms are marked (s) and the layer's (l), and z is from the slab's highest atom under the layer alone. Atoms count as bonded within 1.22 times the sum of their covalent radii plus 0.1 Å, and hollows of different stacking aren't told apart. Wavenumbers are with the slab held still, so by the reduced mass the stretch of a bond to one of its atoms is too low, by up to about half where that atom is much the lighter. The layer is held still too, so the stretch of a heavy atom's bond to one of its light atoms can be several times too low. The layer's copies are spectators, and whatever the equation names is added to them. Every structure has that same count, which stay whole on the slab but are arranged anew, and its energy is taken against the layer alone, as its own search arranged it, which needn't be the lowest way. What is added can squeeze the spectators into the rest of a small cell, which can cost more than on a wide face at this coverage. Only a metal atom that is added, bare or in a complex, may bond to spectators, and not if one of its ligands is their like. Any other bond to one counts as another species, and so as another step. Whether such a layer would form, or last at a process's temperature, isn't tested here. Each reactant and product is at its lowest found, in a cell of its own with the whole layer. But SiH2Cl2* was sought by landing the free molecule, so a lower form may lie behind a barrier. A path may pass through such a form, and the values still count from the given one.", "the_layer_alone_in_rev-vdW-DF2": {"copies_by_their_bonds": {"C to 1 Si; N to 1 Si (×2)": 2, "N to 1 Si (×2)": 1}}, "search": "The learned potential PET-MAD began 18 scans and 40 guesses with the bonds half made, tried tops in 64 further arrangements of the spectators, and refined the lowest. DFT tried 3 of its lowest paths, and a lower one may exist. Moves between sites, of the spectators too, are taken to be faster than the step.", "known_errors": ["Against 15 barriers of small molecules on Ru, Rh, Ir and NiAl, derived from measurements (three are those of functionals that match molecular beams, one of them RPBE), the mean absolute error was 0.41 eV (46% of the mean size) in rev-vdW-DF2, 0.50 (55%) in r²SCAN+rVV10, 0.35 (39%) in optB88-vdW and 0.16 (18%) in RPBE. On average rev-vdW-DF2 put the 7 from the gas 0.56 eV (77%) too low, the 5 splittings on the surface 0.29 eV (31%) too low and the 3 recombinations 0.28 eV (22%) too high. In rev-vdW-DF2, 29 differences between them of over 0.2 eV (0.87 on average) were 58% off, and 86% had the right sign. So rev-vdW-DF2 missed our pass mark (0.2 eV and 25%, with differences under 50% off and 85% right in sign). RPBE met it. Trends between faces are barely tested. No measured case had a halogen, a precursor or a large ligand, or was on Mo or a silicide.", "That check is of clean faces. Among spectators only two values were checked, water's binding among O on Ru and CO's barrier to burning among O on Rh (with 0.44 of a layer, against the measured 0.5), and the mean absolute error was 0.18 eV (20% of the mean size) in rev-vdW-DF2, 0.33 (37%) in r²SCAN+rVV10, 0.18 (21%) in optB88-vdW and 0.27 (30%) in RPBE. These are too few for a pass.", "A lower arrangement may exist. A fragment that is no step's reactant has seldom had such a start.", "Of 161 random states and tops on covered faces, a search twice as long from another seed found one lower by over 0.1 eV for 29 (18%), by 1.12 eV at most, and only a higher one for 25. It found one for 1 of the 2 that had none.", "In 14 random cases with no spin in the narrower cells, VASP's r²SCAN+rVV10 gave the saddles' heights over their two ends within 0.008 eV of this program's on average (1.0% of their mean size), and 0.04 eV at worst."], "outcome": "The top is a saddle that was converged on DFT's forces, with a negative curvature along its mode. DFT relaxations from its two sides gave the structures before and after it. Those could stop at 0.05 eV/Å, so either may be a shelf and no true minimum. The saddle's mode hardly changes the reacting Si–H distance, so it's mainly another motion, such as a turn, a slide or an approach to the slab.", "top_above_the_reactants_eV": {"covered": {"rev-vdW-DF2": 0.45, "r²SCAN+rVV10": 0.47, "optB88-vdW": 0.54, "RPBE": 0.12, "range": "0.42 eV, 106% of their mean size (0.09 eV without RPBE)"}, "clean": {"rev-vdW-DF2": 0.18, "r²SCAN+rVV10": 0.16, "optB88-vdW": 0.27, "RPBE": 0.28}}, "top_above_the_free_molecule_eV": {"covered": {"rev-vdW-DF2": -0.12, "r²SCAN+rVV10": -0.06, "optB88-vdW": -0.18, "RPBE": 0.2, "range": "0.38 eV, 271% of their mean size (0.12 eV without RPBE)", "signs": "differ, but only by RPBE's"}, "clean": {"rev-vdW-DF2": -0.22, "r²SCAN+rVV10": -0.26, "optB88-vdW": -0.22, "RPBE": 0.48}}, "top_above_the_products_eV": {"covered": {"rev-vdW-DF2": 1.59, "r²SCAN+rVV10": 1.73, "optB88-vdW": 1.63, "RPBE": 1.46, "range": "0.27 eV, 17% of their mean size (0.14 eV without RPBE)"}, "clean": {"rev-vdW-DF2": 1.45, "r²SCAN+rVV10": 1.63, "optB88-vdW": 1.51, "RPBE": 1.48}}, "reaction_energy_eV": {"covered": {"rev-vdW-DF2": -1.15, "r²SCAN+rVV10": -1.26, "optB88-vdW": -1.09, "RPBE": -1.34, "range": "0.25 eV, 21% of their mean size (0.17 eV without RPBE)", "signs": "agree"}, "clean": {"rev-vdW-DF2": -1.27, "r²SCAN+rVV10": -1.47, "optB88-vdW": -1.24, "RPBE": -1.21}}, "rise_of_the_top_from_the_clean_face_eV": {"rev-vdW-DF2": 0.09, "r²SCAN+rVV10": 0.2, "optB88-vdW": 0.04, "RPBE": -0.28, "range": "0.48 eV, 315% of their mean size (0.16 eV without RPBE)", "signs": "differ, but only by RPBE's"}, "rates": {"about": "By transition-state theory, at kT/h over the highest in free energy of the top and the two sides, with no tunnelling, diffusion or count of equivalent paths. Where two fragments meet, a constant is per site, and is to be multiplied by both coverages. The adsorbate's atoms vibrate harmonically on a rigid slab, with imaginary modes and those under 50 cm⁻¹ raised to that, which understates the entropy of what is loosely bound. They leave out the layer's own vibrations and the entropy of its arrangements.", "°C": [200, 300, 400], "forward": {"rev-vdW-DF2_zero_point_change_to_the_top_eV": -0.04, "rev-vdW-DF2_prefactor_over_the_top_at_300_°C_per_s": "7.1e+11", "log10_rate_constant_per_s": {"rev-vdW-DF2": [7.5, 8.2, 8.8], "r²SCAN+rVV10": [7.2, 8.0, 8.6], "optB88-vdW": [6.5, 7.4, 8.1], "RPBE": [10.9, 11.1, 11.2], "range": [4.4, 3.7, 3.1], "range_without_RPBE": [1.0, 0.8, 0.7]}}, "backward": {"rev-vdW-DF2_zero_point_change_to_the_top_eV": -0.02, "rev-vdW-DF2_prefactor_over_the_top_at_300_°C_per_s": "5.8e+12", "log10_rate_constant_per_s": {"rev-vdW-DF2": [-4.1, -1.1, 1.0], "r²SCAN+rVV10": [-5.5, -2.3, -0.1], "optB88-vdW": [-4.5, -1.5, 0.7], "RPBE": [-2.6, 0.1, 2.0], "range": [2.9, 2.4, 2.1], "range_without_RPBE": [1.4, 1.2, 1.1]}}, "from_the_gas": {"about": "Of an ideal gas that is trapped at every collision, and then either leaves or takes this step, on 15 sites a nm². It assumes a free way to where the path begins, which may be a ready hole in the layer, so the real chance may be orders of magnitude lower.", "collisions_per_site_and_s_at_10_Pa": [8000.0, 7300.0, 6700.0], "log10_chance_per_collision_if_the_way_in_is_free": {"rev-vdW-DF2": [-2.8, -2.8, -2.9], "r²SCAN+rVV10": [-3.4, -3.4, -3.3], "optB88-vdW": [-2.1, -2.3, -2.4], "RPBE": [-6.2, -5.7, -5.3], "range": [4.1, 3.4, 2.9], "range_without_RPBE": [1.3, 1.1, 0.9]}}}, "in_rev-vdW-DF2": {"apart": {"SiH2Cl2*": "it lies clear of the slab", "SiHCl2*": "Si to 1 Si", "H*": "H to 1 Si"}, "along_the_path": {"before": {"eV_against_the_top_on_the_structures_mesh": -0.1, "parting_Si2–H3_Å": 1.48, "bonded": "it lies clear of the slab"}, "top": {"eV_against_the_top_on_the_structures_mesh": 0.0, "parting_Si2–H3_Å": 1.52, "bonded": "H to 1 Ni"}, "after": {"eV_against_the_top_on_the_structures_mesh": -0.73, "parting_Si2–H3_Å": 2.6, "bonded": "Si to 1 Ni and 1 Si; H to 1 Ni and 1 Si"}}, "at_the_top": {"bonds_to_the_slab_Å": {"H3–Ni(s)": [1.83]}, "own_bonds_Å": {"Cl1–Si2": 2.16, "Si2–H3": 1.52, "Si2–H4": 1.48, "Si2–Cl5": 2.08}, "bader_charge_e": -0.23, "bader_charges_e": {"Cl1": -0.77, "Si2": 2.55, "H3": -0.61, "H4": -0.63, "Cl5": -0.77}, "work_function_eV": {"the_layer_alone": 3.22, "with_it": 3.21}, "wavenumbers_cm-1": "62i 29 45 54 105 161 174 358 452 492 677 727 910 1867 2180", "to_the_nearest_spectators_Å": ["Cl5–H(l) 2.69", "Cl5–H(l) 3.35", "Cl5–H(l) 3.40"], "structure_Å": "Cl1 0.00 0.00 4.45; Si2 0.30 1.09 2.61; H3 -0.35 0.11 1.66; H4 1.77 1.30 2.60; Cl5 -0.77 2.82 3.03; Ni(s) -0.25 0.44 -0.14; H(l) -1.51 5.37 3.44; H(l) 1.70 4.61 1.66; H(l) -3.55 0.86 3.00"}}, "notes": ["Some of the clean face's values are from a cell of another width."], "doubts": ["Some of these results are doubtful; see the notes after them."], "notes_on_the_results": {"doubts": ["In rev-vdW-DF2 1 of 5 starts of SiH2Cl2* didn't stay as they were. The lowest of those became SiHCl2* + H*, 0.05 eV above the given state, which may be short-lived."]}, "run_times": ["a search for a fragment's layers with the learned potential PET-MAD (240 atoms): 5,788 s on 16 vCPUs (AMD EPYC).", "anneals by molecular dynamics, and relaxations with a learned potential, and not DFT (165 atoms): 123 s on one shared H100.", "relaxations with a learned potential, and not DFT (165 atoms): 2 s on one shared H100.", "rev-vdW-DF2 relaxation of a slab in our DFT code, 5 runs (165 atoms): 231 to 584 s each on 16 vCPUs (AMD EPYC).", "rev-vdW-DF2 single point on a slab in our DFT code, with a search for lower electronic states, 4 runs (165 to 170 atoms): 68 to 925 s each on 16 vCPUs (AMD EPYC, Intel Xeon).", "a search for a fragment's poses with the learned potential PET-MAD (125 atoms): 690 s on 16 vCPUs (AMD EPYC).", "a search for a step's saddles with the learned potential PET-MAD, 2 runs (125 to 170 atoms): 2,768 to 2,945 s each on 16 vCPUs (AMD EPYC, Intel Xeon).", "a search for a fragment's poses among spectators with the learned potential PET-MAD (170 atoms): 3,892 s on 16 vCPUs (AMD EPYC).", "rev-vdW-DF2 search for a saddle and its ends in our DFT code, with the learned potential PET-MAD choosing the steps (170 atoms): 1,673 s on 16 vCPUs (AMD EPYC).", "r²SCAN+rVV10 single point on a slab in our DFT code, with a search for lower electronic states, 2 runs (165 to 170 atoms): 237 to 362 s each on 16 vCPUs (AMD EPYC, Intel Xeon).", "optB88-vdW single point on a slab in our DFT code, with a search for lower electronic states, 2 runs (165 to 170 atoms): 99 to 307 s each on 16 vCPUs (AMD EPYC, Intel Xeon).", "RPBE single point on a slab in our DFT code, with a search for lower electronic states, 2 runs (165 to 170 atoms): 66 to 69 s each on 16 vCPUs (AMD EPYC).", "rev-vdW-DF2 force constants of an adsorbate by finite differences in our DFT code (170 atoms): 1,337 s on 16 vCPUs (Intel Xeon)."]}